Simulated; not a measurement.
{"formula": "Ti3N", "space_group": "R-3c", "property": "electron–phonon coupling and superconductivity", "method": {"name": "Harmonic phonons and their coupling to the electrons by linear response in r²SCAN, without spin–orbit coupling, and then the isotropic Eliashberg equations, with an assumed μ* of 0.13, the conventional value (arXiv:cond-mat/9604124), which we take at the phonons' root mean square energy", "program": "dft", "known_error": "In our tests on 39 superconductors it gave 0.3 to 5.5 times the measured transition temperature, and typically 1.3 times, on 20 its λ was typically 1.5 times the value inferred from experiment, and a few metals that hardly superconduct, or don't, got transitions of up to 12 K."}, "notes": ["The mesh of phonons stands for a supercell 13 Å wide. The electrons' smearing of 0.4 eV, with which the phonons were calculated, can hide a weak charge-density wave. For the sums over the Fermi surface, the phonons and their coupling were interpolated onto a much denser mesh.", "Spin fluctuations are left out, and if they are strong here they would lower the transition, or remove it.", "Our own script gets the gap at 0 K, which is Δ and not 2Δ, from the isotropic transition by Mitrović's fit, the coherence length from that gap, and the penetration depth from λ and the plasma energy, as means over directions for a crystal without defects."], "caution": "Some of these results are doubtful; see the notes after them.", "structure": {"cell": {"a": 5.131, "c": 14.483}, "sites": [["Ti", "18e", 0.3463, 0, 0.25], ["N", "6b", 0, 0, 0]], "relaxed_in": "r²SCAN", "starting_structure": "a calculated one, made by putting other elements into a structure from the Materials Project or the Crystallography Open Database and relaxing it with the learned potential PET-OMat"}, "values": {"electron_phonon_coupling_lambda": 0.56, "lambda_by_the_element_that_moves": {"Ti": 0.5, "N": 0.07}, "three_lowest_branches_share_of_lambda_percent": 20, "most_strongly_coupled_share_of_the_zone_that_gives_half_of_lambda_percent": 46, "superconducting_temperature_K": 3.6, "superconducting_temperature_at_other_mu_star_K": {"0.10": 5.5, "0.16": 2.2}, "superconducting_temperature_anisotropic_K": 3.9, "superconducting_temperature_by_mcmillans_formula_K": 4.0, "superconducting_temperature_by_allen_and_dynes_formula_K": 4.1, "superconducting_gap_meV": 0.55, "gap_spread_percent": 35, "london_penetration_depth_nm": 89, "coherence_length_nm": 56, "sommerfeld_coefficient_with_phonon_enhancement_mJ_per_K2_per_mol_of_formula_units": 11, "states_of_both_spins_at_fermi_level_per_eV_per_atom": 0.76, "plasma_energy_eV": 2.8, "root_mean_square_fermi_speed_1e6_m_per_s": 0.23, "coupling_weighted_logarithmic_mean_phonon_energy_meV": 27, "coupling_weighted_root_mean_square_phonon_energy_meV": 33, "lambda_times_mean_square_phonon_energy_meV2": 630, "phonon_energy_below_which_half_of_lambda_lies_meV": 26, "highest_phonon_energy_meV": 73}, "ground_state": {"method": "r²SCAN", "program": "dft", "energy_above_hull_meV_per_atom": 27, "magnetic_order": "none"}, "notes_on_the_results": {"notes": ["The anisotropic transition temperature is from equations that let the gap vary over the Fermi surface, and follow the density of states away from the Fermi level. At a quarter of that temperature, the middle 90% of the states at the Fermi level have gaps of 0.49 to 0.69 meV, a spread of 35% of their mean.", "With an eighth of the points on the mesh for the Fermi surface, λ comes out within 1%, and the transition within 0.1 K. The full mesh's density of states is within 3% of the converged one. The phonons' own mesh wasn't refined. At q = (0, 0, 1.5) and q = (0.5, 0, 0.5) in the reciprocal axes of the cell that is given, where a distortion would double the primitive cell, the phonons are merely interpolated, so an instability there could be missed.", "The remaining notes are on the crystal's structure and ground state.", "Another structure of this formula, one from Alexandria in space group P6_322, lies 13 meV per atom below the crystal."]}, "run_times": {"this_property": ["r²SCAN single point, 2 runs (8 atoms): 4 s (108 k-points) and 5 s (800 k-points) on 4 vCPUs.", "r²SCAN relaxation (8 atoms, 432 k-points, 4 steps): 7 s on 4 vCPUs (Intel Xeon 6975P-C).", "r²SCAN DFPT electron–phonon coupling with its ground state, Boltzmann resistivity and Eliashberg equations (8 atoms, 432 k-points, 16-point q-mesh, 8,192-point fine k- and q-mesh): 26 min on 60 vCPUs (Intel Xeon).", "Together these used 26 vCPU-hours."]}}